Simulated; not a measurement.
{"formula": "CsKH4", "space_group": "P1", "property": "Bader charges", "method": {"name": "r²SCAN, with Bader's analysis of the density", "program": "our DFT code", "known_error": "In our tests on over 100 crystals, our DFT code's and VASP's mean charges of an element differed by 0.01 e in the median, and by about 0.3 e at most, in perchlorates, where our DFT code's match a calculation with all the electrons."}, "notes": ["Sites are numbered by element in the order of the structure's list, and are given only where an element's atoms differ by 0.05 e or more.", "A Bader charge is not an oxidation state: in a salt it's usually smaller, and in an alloy it also counts how the atoms share the space.", "Our own script averages the atoms' charges, and gives any maximum of the density on a bond between two like atoms of a non-metal or metalloid to those atoms.", "The remaining notes are on the crystal's structure and ground state.", "The gap in r²SCAN is typically 20 to 30% too narrow, by our tests."], "values": {"mean_charges_e": {"Cs": 0.78, "K": 0.81, "H": -0.4}, "charges_of_unlike_sites_e": {"H1": -0.78, "H2": 0.02, "H3": -0.1, "H4": -0.77, "H5": -0.75, "H6": 0.01, "H7": -0.07, "H8": -0.74}, "mean_basin_volumes_Å3": {"Cs": 41.3, "K": 24.1, "H": 15.3}}, "structure": {"cell": {"a": 4.534, "b": 7.635, "c": 8.193, "alpha": 103.53, "beta": 106.74, "gamma": 90.54}, "sites": [["Cs", "1a", 0, 0, 0], ["Cs", "1a", 0.2652, 0.8386, 0.4951], ["K", "1a", 0.3377, 0.3968, 0.5949], ["K", "1a", 0.5739, 0.4747, 0.1307], ["H", "1a", 0.1408, 0.39, 0.2594], ["H", "1a", 0.2621, 0.6794, 0.8238], ["H", "1a", 0.4249, 0.7044, 0.8878], ["H", "1a", 0.4165, 0.1862, 0.8211], ["H", "1a", 0.6288, 0.8505, 0.2255], ["H", "1a", 0.7515, 0.1079, 0.4545], ["H", "1a", 0.8088, 0.1578, 0.5506], ["H", "1a", 0.8485, 0.6243, 0.6427]], "relaxed_in": "r²SCAN", "starting_structure": "a calculated one from the Alexandria database"}, "ground_state": {"method": "r²SCAN", "program": "our DFT code", "energy_above_hull_meV_per_atom": 47, "magnetic_order": "none"}, "notes_on_the_results": {"notes": ["The basins leave out 4% of the cell, where the density is under 0.001 electrons per bohr³."]}, "run_times": {"this_property": ["Our DFT code, r²SCAN single point with Bader charges (12 atoms, 168 k-points): 5 s on 16 vCPUs (AMD EPYC)."]}}